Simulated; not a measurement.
{"formula": "ZrSiS", "space_group": "P4/nmm", "property": "relaxed structure and ground state", "method": {"name": "r²SCANh", "program": "dft", "in_general": "The crystal is relaxed with density functional theory in a plane-wave PAW code, using r²SCANh, a hybrid of r²SCAN with a tenth of exact exchange, with spin. DFT starts from a learned potential's guess (PET-MAD or PET-OMat) where that lies near the starting structure, and from the starting structure too where the guess goes far. A few collinear magnetic orders are tried wherever a moment survives, and the relaxation keeps the starting symmetry unless such an order lowers it. All this is at 0 K, for perfectly ordered crystals, without zero-point energy, spin–orbit coupling, a Hubbard U or long-range dispersion forces. Here r²SCAN relaxes each crystal first and searches its magnetic orders. r²SCANh then relaxes it again on a coarser k-mesh, and its energy is corrected to the usual mesh by the change that r²SCAN shows between the two. That leaves an error of about 2 meV per atom in an insulator, and up to 20 in a metal. Where both functionals give a crystal no moments and a gap of over 0.15 eV, and r²SCAN shows that the coarser mesh displaces its structure, that is corrected in the same way."}, "values": {"volume_Å3_per_atom": 16.99, "density_g_per_cm3": 4.93, "formation_energy_eV_per_atom": -1.386, "band_gap_eV": 0.0, "magnetic_order": "none"}, "structure": {"origin_choice": 2, "cell": {"a": 3.552, "c": 8.082}, "sites": [["Zr", "2c", 0.25, 0.25, 0.2691], ["Si", "2a", 0.75, 0.25, 0], ["S", "2c", 0.25, 0.25, 0.6226]], "relaxed_in": "r²SCANh", "starting_structure": "a measured one from the Crystallography Open Database", "before_relaxation": {"space_group": "P4/nmm", "origin_choice": 2, "cell": {"a": 3.55, "c": 8.07}, "sites": [["Zr", "2c", 0.25, 0.25, 0.271], ["Si", "2a", 0.75, 0.25, 0], ["S", "2c", 0.25, 0.25, 0.622]]}}, "measured": ["Measured at an unlisted temperature: a = 3.550 Å and c = 8.070 Å (Onken et al., Zeitschrift für anorganische und allgemeine Chemie 333, 267, 1964; COD 1538429). The relaxed volume is 0.3% larger. In the measured cell, the relaxed fractional coordinates put every atom within 0.02 Å of its measured place."], "notes_on_the_results": {"notes": ["Relaxed ZrSiS: space group P4/nmm, 6 atoms in the primitive cell, 16.99 Å³ per atom, 4.93 g/cm³", "Neighbours: Zr has 5 S (4 at 2.66 and 1 at 2.86 Å), 4 Si at 2.81 Å and 4 Zr at 3.55 Å. Si has 4 Si at 2.51 Å and 4 Zr at 2.81 Å. S has 5 Zr (4 at 2.66 and 1 at 2.86 Å) [SZr₅ square pyramid].", "Formation energy: −1.386 eV per atom, from ω-Zr (space group P6/mmm; r²SCANh puts this form 13 meV per atom lower than hcp Zr), Si (space group Fd-3m) and orthorhombic S₈ (space group Fddd).", "Magnetism: no moments. No lower state with moments came from a search in r²SCAN.", "r²SCAN had relaxed the crystal to 17.10 Å³ per atom.", "Band gap (r²SCANh): none, as the valence and conduction bands overlap, by at least 0.17 eV."]}, "run_times": {"this_calculation": ["r²SCAN single point, 7 runs (6 atoms): from 2 s (294 k-points, light settings) to 18 s (800 k-points) on 4 vCPUs (Intel Xeon), summing to 59 s.", "r²SCAN relaxation (6 atoms, 384 k-points, 6 steps): 32 s on 4 vCPUs (Intel Xeon).", "r²SCANh relaxation (6 atoms, 147 k-points, 5 steps): 37 s on 16 vCPUs (AMD EPYC).", "r²SCAN single point with band energies, 3 runs (6 atoms, 432 k-points): from 6 s (bands at 20 k-points) to 14 s (bands at 205 k-points) on 4 vCPUs (Intel Xeon), summing to 31 s.", "r²SCAN single point with band energies (6 atoms, 432 k-points, bands at 620 k-points): 5 s on 16 vCPUs (AMD EPYC).", "r²SCANh single point (6 atoms, 144 k-points): 9 s on 16 vCPUs (AMD EPYC).", "Together these used 22 vCPU-minutes."]}}